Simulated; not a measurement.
{"material": "amorphous Ba₀.₅Si₀.₅O₀.₉₁N₀.₃₉ on GaN", "family": "amorphous insulators on GaN and silicon carbide", "design": {"channel": "GaN", "host": "Si", "guest": "Ba", "share": 0.5, "nitrogen": 0.3}, "what": "one periodic stack of amorphous Ba₀.₅Si₀.₅O₀.₉₁N₀.₃₉ and GaN(0001), with two interfaces", "formula": "Ba25Ga120H18N142O51Si25", "method": "Quenched from the melt with the learned potential PET-MAD, and partly relaxed in r²SCAN with the channel's inner planes held. The barriers use this stack's line-up, HSE06 edges for the channel, and dielectric-dependent PBE0 edges for the vibrating glass. The channel is two mirrored halves, whose backs are capped with hydrogen and face each other across a gap.", "check_against_measurements": {"summary": "Barriers for holes were compared with 18 photoemission values from three groups, mostly of simple oxides on GaN. A change of insulator within one group's values was 0.63 eV off, against 1.03 eV for predicting no change, but among the metal oxides alone it was hardly better than predicting no change. Barriers for electrons failed the same check (1.6 eV off, no better than no change), and oxynitrides, the interface's own dipole and the other properties are unchecked.", "properties": {"barrier for holes": {"bar": "missed, with an error in a change of 0.63 eV, where 0.5 was allowed and predicting no change gives 1.03", "least_change_taken_as_resolved": "0.65 eV"}}, "failed": {"barrier for electrons": "an error in a change of 1.63 eV, against a bar of 0.50 and 1.60 for predicting no change"}}, "known_limit": "Against 12 measured cases on GaN and SiC, ten of this method's conduction edges were within about 0.8 eV, as often high as low. MgO's was about 3 eV too low, and that of an oxide of Al and Ti 1.5 eV too high. So a change in the barrier for electrons between insulators was no better than predicting none.", "caveats": ["By our own rule, a cell is partly crystallised if its cations' strongest Bragg peak is over half a perfect crystal's. Glassy ones have 0.15 to 0.4 of it, and some lie between.", "The hybrid's gaps of these glasses can miss those of real films by about 2 eV either way. Silica's is 9.9 eV against a measured 8.9 (Afanas'ev and Stesmans, 2000), and MgO's barriers on GaN are 2.3 eV for holes and 0.1 for electrons, against a measured 1.2 and 2.8 (Supardan and colleagues, 2019)."], "against_photoemission": "This very pair wasn't compared. In the check's SiO₂ on GaN, the barrier for holes is within 0.1 eV of the median of 2 series of measurements (whose values span 1.2 eV). Nitrogen moves the valence edge, and this design may miss by another amount.", "quench_ps": 13.8, "partly_crystallised": false, "strongest_bragg_peak_of_the_cations": 0.248, "barriers_ev": {"electrons": 1.389, "holes": 0.193}, "r2scan_gap_at_one_k_point_ev": 1.631, "largest_force_left_ev_angstrom": 0.077, "structure_from_learned_potential": {"lattice_angstrom": [[9.567, 5.524, 0.0], [-9.567, 5.524, 0.0], [0.0, 0.0, 51.167]], "sites_fractional": [["Ga", 0.0066, 0.5039, 0.5491], ["Ga", 0.1636, 0.8355, 0.5478], ["Ga", 0.9729, 0.9842, 0.5492], ["Ga", 0.1569, 0.3261, 0.5484], ["Ga", 0.3341, 0.6687, 0.5461], ["Ga", 0.3253, 0.1578, 0.5501], ["Ga", 0.4877, 0.4975, 0.5499], ["Ga", 0.6841, 0.8381, 0.547], ["Ga", 0.4938, 0.9968, 0.546], ["Ga", 0.6685, 0.3391, 0.542], ["Ga", 0.833, 0.6899, 0.5553], ["Ga", 0.8358, 0.1702, 0.5477], ["N", 0.1697, 0.6719, 0.5347], ["N", 0.3299, 0.9997, 0.5343], ["N", 0.156, 0.1564, 0.5381], ["N", 0.3254, 0.4933, 0.5353], ["N", 0.5084, 0.8349, 0.536], ["N", 0.4937, 0.3315, 0.5381], ["N", 0.6571, 0.6545, 0.5369], ["N", 0.8314, 0.0109, 0.5323], ["N", 0.6649, 0.1679, 0.5367], ["N", 0.8361, 0.5071, 0.5377], ["N", 0.9964, 0.8318, 0.5356], ["N", 0.9978, 0.3363, 0.5351], ["Ga", 0.1669, 0.6677, 0.4972], ["Ga", 0.3317, 0.9995, 0.497], ["Ga", 0.1641, 0.1642, 0.4988], ["Ga", 0.3324, 0.4987, 0.4974], ["Ga", 0.5019, 0.8332, 0.4975], ["Ga", 0.497, 0.3331, 0.4977], ["Ga", 0.6664, 0.6641, 0.4985], ["Ga", 0.8338, 0.0013, 0.496], ["Ga", 0.6674, 0.1655, 0.4971], ["Ga", 0.8369, 0.5047, 0.4985], ["Ga", 0.9988, 0.8326, 0.4981], ["Ga", 0.9999, 0.3341, 0.4974], ["N", 0.0, 0.5, 0.4851], ["N", 0.1667, 0.8333, 0.4851], ["N", 0.0, 0.0, 0.4851], ["N", 0.1667, 0.3333, 0.4851], ["N", 0.3333, 0.6667, 0.4851], ["N", 0.3333, 0.1667, 0.4851], ["N", 0.5, 0.5, 0.4851], ["N", 0.6667, 0.8333, 0.4851], ["N", 0.5, 0.0, 0.4851], ["N", 0.6667, 0.3333, 0.4851], ["N", 0.8333, 0.6667, 0.4851], ["N", 0.8333, 0.1667, 0.4851], ["Ga", 0.0, 0.5, 0.4468], ["Ga", 0.1667, 0.8333, 0.4468], ["Ga", 0.0, 0.0, 0.4468], ["Ga", 0.1667, 0.3333, 0.4468], ["Ga", 0.3333, 0.6667, 0.4468], ["Ga", 0.3333, 0.1667, 0.4468], ["Ga", 0.5, 0.5, 0.4468], ["Ga", 0.6667, 0.8333, 0.4468], ["Ga", 0.5, 0.0, 0.4468], ["Ga", 0.6667, 0.3333, 0.4468], ["Ga", 0.8333, 0.6667, 0.4468], ["Ga", 0.8333, 0.1667, 0.4468], ["N", 0.1667, 0.6667, 0.4343], ["N", 0.3333, 1.0, 0.4343], ["N", 0.1667, 0.1667, 0.4343], ["N", 0.3333, 0.5, 0.4343], ["N", 0.5, 0.8333, 0.4343], ["N", 0.5, 0.3333, 0.4343], ["N", 0.6667, 0.6667, 0.4343], ["N", 0.8333, 1.0, 0.4343], ["N", 0.6667, 0.1667, 0.4343], ["N", 0.8333, 0.5, 0.4343], ["N", 0.0, 0.8333, 0.4343], ["N", 1.0, 0.3333, 0.4343], ["Ga", 0.1667, 0.6667, 0.3961], ["Ga", 0.3333, 1.0, 0.3961], ["Ga", 0.1667, 0.1667, 0.3961], ["Ga", 0.3333, 0.5, 0.3961], ["Ga", 0.5, 0.8333, 0.3961], ["Ga", 0.5, 0.3333, 0.3961], ["Ga", 0.6667, 0.6667, 0.3961], ["Ga", 0.8333, 1.0, 0.3961], ["Ga", 0.6667, 0.1667, 0.3961], ["Ga", 0.8333, 0.5, 0.3961], ["Ga", 0.0, 0.8333, 0.3961], ["Ga", 1.0, 0.3333, 0.3961], ["N", 0.0, 0.5, 0.3836], ["N", 0.1667, 0.8333, 0.3836], ["N", 0.0, 0.0, 0.3836], ["N", 0.1667, 0.3333, 0.3836], ["N", 0.3333, 0.6667, 0.3836], ["N", 0.3333, 0.1667, 0.3836], ["N", 0.5, 0.5, 0.3836], ["N", 0.6667, 0.8333, 0.3836], ["N", 0.5, 0.0, 0.3836], ["N", 0.6667, 0.3333, 0.3836], ["N", 0.8333, 0.6667, 0.3836], ["N", 0.8333, 0.1667, 0.3836], ["Ga", 0.0, 0.5, 0.3453], ["Ga", 0.1667, 0.8333, 0.3453], ["Ga", 0.0, 0.0, 0.3453], ["Ga", 0.1667, 0.3333, 0.3453], ["Ga", 0.3333, 0.6667, 0.3453], ["Ga", 0.3333, 0.1667, 0.3453], ["Ga", 0.5, 0.5, 0.3453], ["Ga", 0.6667, 0.8333, 0.3453], ["Ga", 0.5, 0.0, 0.3453], ["Ga", 0.6667, 0.3333, 0.3453], ["Ga", 0.8333, 0.6667, 0.3453], ["Ga", 0.8333, 0.1667, 0.3453], ["N", 0.1667, 0.6667, 0.3328], ["N", 0.3333, 1.0, 0.3328], ["N", 0.1667, 0.1667, 0.3328], ["N", 0.3333, 0.5, 0.3328], ["N", 0.5, 0.8333, 0.3328], ["N", 0.5, 0.3333, 0.3328], ["N", 0.6667, 0.6667, 0.3328], ["N", 0.8333, 1.0, 0.3328], ["N", 0.6667, 0.1667, 0.3328], ["N", 0.8333, 0.5, 0.3328], ["N", 0.0, 0.8333, 0.3328], ["N", 1.0, 0.3333, 0.3328], ["H", 0.3333, 1.0, 0.3129], ["H", 0.1667, 0.1667, 0.3129], ["H", 0.3333, 0.5, 0.3129], ["H", 0.5, 0.8333, 0.3129], ["H", 0.6667, 0.6667, 0.3129], ["H", 0.6667, 0.1667, 0.3129], ["H", 0.8333, 0.5, 0.3129], ["H", 0.0, 0.8333, 0.3129], ["H", 1.0, 0.3333, 0.3129], ["Ga", 0.9983, 0.5002, 0.9964], ["Ga", 0.1702, 0.8341, 0.9996], ["Ga", 0.9944, 0.0047, 0.0], ["Ga", 0.172, 0.335, 0.9986], ["Ga", 0.3333, 0.67, 0.9991], ["Ga", 0.3331, 0.1651, 0.0005], ["Ga", 0.5018, 0.497, 0.9973], ["Ga", 0.6649, 0.8338, 0.002], ["Ga", 0.5001, 0.9997, 0.001], ["Ga", 0.6609, 0.3253, 0.0021], ["Ga", 0.8322, 0.6668, 0.0077], ["Ga", 0.8289, 0.1648, 0.9988], ["N", 0.1629, 0.6643, 0.0117], ["N", 0.3318, 0.9997, 0.0133], ["N", 0.1642, 0.1656, 0.0124], ["N", 0.3365, 0.504, 0.0114], ["N", 0.4982, 0.8318, 0.0134], ["N", 0.4982, 0.332, 0.0133], ["N", 0.6636, 0.6641, 0.0129], ["N", 0.831, 0.001, 0.0138], ["N", 0.6665, 0.1635, 0.0144], ["N", 0.8312, 0.498, 0.0123], ["N", 0.0014, 0.8366, 0.0111], ["N", 0.0009, 0.3335, 0.0101], ["Ga", 0.1662, 0.6657, 0.05], ["Ga", 0.3339, 0.0007, 0.0509], ["Ga", 0.1668, 0.1674, 0.0505], ["Ga", 0.3338, 0.5008, 0.0498], ["Ga", 0.4991, 0.8331, 0.051], ["Ga", 0.4995, 0.3334, 0.0508], ["Ga", 0.6634, 0.6656, 0.0515], ["Ga", 0.8333, 0.0011, 0.0511], ["Ga", 0.6669, 0.1653, 0.0514], ["Ga", 0.8337, 0.4974, 0.0513], ["Ga", 0.003, 0.8365, 0.0512], ["Ga", 0.0003, 0.3331, 0.0493], ["N", 0.0, 0.5, 0.0633], ["N", 0.1667, 0.8333, 0.0633], ["N", 0.0, 0.0, 0.0633], ["N", 0.1667, 0.3333, 0.0633], ["N", 0.3333, 0.6667, 0.0633], ["N", 0.3333, 0.1667, 0.0633], ["N", 0.5, 0.5, 0.0633], ["N", 0.6667, 0.8333, 0.0633], ["N", 0.5, 0.0, 0.0633], ["N", 0.6667, 0.3333, 0.0633], ["N", 0.8333, 0.6667, 0.0633], ["N", 0.8333, 0.1667, 0.0633], ["Ga", 0.0, 0.5, 0.1015], ["Ga", 0.1667, 0.8333, 0.1015], ["Ga", 0.0, 0.0, 0.1015], ["Ga", 0.1667, 0.3333, 0.1015], ["Ga", 0.3333, 0.6667, 0.1015], ["Ga", 0.3333, 0.1667, 0.1015], ["Ga", 0.5, 0.5, 0.1015], ["Ga", 0.6667, 0.8333, 0.1015], ["Ga", 0.5, 0.0, 0.1015], ["Ga", 0.6667, 0.3333, 0.1015], ["Ga", 0.8333, 0.6667, 0.1015], ["Ga", 0.8333, 0.1667, 0.1015], ["N", 0.1667, 0.6667, 0.114], ["N", 0.3333, 1.0, 0.114], ["N", 0.1667, 0.1667, 0.114], ["N", 0.3333, 0.5, 0.114], ["N", 0.5, 0.8333, 0.114], ["N", 0.5, 0.3333, 0.114], ["N", 0.6667, 0.6667, 0.114], ["N", 0.8333, 1.0, 0.114], ["N", 0.6667, 0.1667, 0.114], ["N", 0.8333, 0.5, 0.114], ["N", 0.0, 0.8333, 0.114], ["N", 1.0, 0.3333, 0.114], ["Ga", 0.1667, 0.6667, 0.1523], ["Ga", 0.3333, 1.0, 0.1523], ["Ga", 0.1667, 0.1667, 0.1523], ["Ga", 0.3333, 0.5, 0.1523], ["Ga", 0.5, 0.8333, 0.1523], ["Ga", 0.5, 0.3333, 0.1523], ["Ga", 0.6667, 0.6667, 0.1523], ["Ga", 0.8333, 1.0, 0.1523], ["Ga", 0.6667, 0.1667, 0.1523], ["Ga", 0.8333, 0.5, 0.1523], ["Ga", 0.0, 0.8333, 0.1523], ["Ga", 1.0, 0.3333, 0.1523], ["N", 0.0, 0.5, 0.1648], ["N", 0.1667, 0.8333, 0.1648], ["N", 0.0, 0.0, 0.1648], ["N", 0.1667, 0.3333, 0.1648], ["N", 0.3333, 0.6667, 0.1648], ["N", 0.3333, 0.1667, 0.1648], ["N", 0.5, 0.5, 0.1648], ["N", 0.6667, 0.8333, 0.1648], ["N", 0.5, 0.0, 0.1648], ["N", 0.6667, 0.3333, 0.1648], ["N", 0.8333, 0.6667, 0.1648], ["N", 0.8333, 0.1667, 0.1648], ["Ga", 0.0, 0.5, 0.203], ["Ga", 0.1667, 0.8333, 0.203], ["Ga", 0.0, 0.0, 0.203], ["Ga", 0.1667, 0.3333, 0.203], ["Ga", 0.3333, 0.6667, 0.203], ["Ga", 0.3333, 0.1667, 0.203], ["Ga", 0.5, 0.5, 0.203], ["Ga", 0.6667, 0.8333, 0.203], ["Ga", 0.5, 0.0, 0.203], ["Ga", 0.6667, 0.3333, 0.203], ["Ga", 0.8333, 0.6667, 0.203], ["Ga", 0.8333, 0.1667, 0.203], ["N", 0.1667, 0.6667, 0.2155], ["N", 0.3333, 1.0, 0.2155], ["N", 0.1667, 0.1667, 0.2155], ["N", 0.3333, 0.5, 0.2155], ["N", 0.5, 0.8333, 0.2155], ["N", 0.5, 0.3333, 0.2155], ["N", 0.6667, 0.6667, 0.2155], ["N", 0.8333, 1.0, 0.2155], ["N", 0.6667, 0.1667, 0.2155], ["N", 0.8333, 0.5, 0.2155], ["N", 0.0, 0.8333, 0.2155], ["N", 1.0, 0.3333, 0.2155], ["H", 0.3333, 1.0, 0.2355], ["H", 0.1667, 0.1667, 0.2355], ["H", 0.3333, 0.5, 0.2355], ["H", 0.5, 0.8333, 0.2355], ["H", 0.6667, 0.6667, 0.2355], ["H", 0.6667, 0.1667, 0.2355], ["H", 0.8333, 0.5, 0.2355], ["H", 0.0, 0.8333, 0.2355], ["H", 1.0, 0.3333, 0.2355], ["N", 0.0519, 0.5415, 0.5843], ["O", 0.2069, 0.0809, 0.7215], ["Si", 0.0856, 0.04, 0.8557], ["N", 0.2544, 0.5737, 0.901], ["O", 0.322, 0.1792, 0.9648], ["O", 0.5938, 0.9758, 0.7592], ["Ba", 0.4493, 0.4396, 0.7006], ["O", 0.8972, 0.7829, 0.9082], ["O", 0.6856, 0.7741, 0.8797], ["O", 0.9594, 0.0106, 0.9642], ["Ba", 0.8576, 0.2836, 0.7466], ["N", 0.4946, 0.0027, 0.9639], ["Ba", 0.7067, 0.5882, 0.7644], ["O", 0.8406, 0.0867, 0.7799], ["O", 0.7869, 0.0489, 0.8421], ["Ba", 0.686, 0.1637, 0.8141], ["Ba", 0.5788, 0.8658, 0.6064], ["O", 0.457, 0.9714, 0.5811], ["Ba", 0.0368, 0.3609, 0.9298], ["Si", 0.8383, 0.3548, 0.8688], ["Si", 0.276, 0.7289, 0.8994], ["Si", 0.0403, 0.6798, 0.5966], ["O", 0.221, 0.0589, 0.8697], ["O", 0.882, 0.6523, 0.5894], ["Si", 0.8256, 0.8728, 0.8971], ["N", 0.8154, 0.8572, 0.5748], ["O", 0.0473, 0.3056, 0.694], ["N", 0.1536, 0.3415, 0.5855], ["Si", 0.6904, 0.792, 0.6682], ["Ba", 0.3972, 0.6404, 0.7461], ["O", 0.9335, 0.6725, 0.8116], ["Si", 0.3064, 0.0264, 0.7079], ["N", 0.1624, 0.8454, 0.5857], ["N", 0.8001, 0.4083, 0.787], ["O", 0.1109, 0.4691, 0.7365], ["N", 0.789, 0.1275, 0.9619], ["Si", 0.3512, 0.3302, 0.9521], ["O", 0.2117, 0.3423, 0.9627], ["Ba", 0.6316, 0.7967, 0.8301], ["Ba", 0.5663, 0.9443, 0.707], ["N", 0.7875, 0.956, 0.9204], ["O", 0.7227, 0.2257, 0.7028], ["N", 0.341, 0.8664, 0.9188], ["Ba", 0.8358, 0.1753, 0.6617], ["O", 0.2399, 0.5313, 0.6226], ["Si", 0.2975, 0.497, 0.5943], ["O", 0.2698, 0.7322, 0.7748], ["N", 0.2089, 0.8215, 0.8198], ["N", 0.9497, 0.0068, 0.8765], ["Ba", 0.202, 0.4555, 0.8555], ["Ba", 0.3814, 0.0054, 0.7681], ["O", 0.8895, 0.4545, 0.8407], ["Ba", 0.0774, 0.7013, 0.7392], ["Si", 0.9136, 0.5078, 0.809], ["Si", 0.6031, 0.2483, 0.6895], ["Si", 0.0701, 0.8366, 0.8097], ["O", 0.2892, 0.5553, 0.6968], ["Ba", 0.7822, 0.5085, 0.9382], ["N", 0.805, 0.9481, 0.7345], ["Ba", 0.9658, 0.698, 0.8681], ["O", 0.8635, 0.7353, 0.7226], ["N", 0.0511, 0.6378, 0.6295], ["Ba", 0.9426, 0.8802, 0.6178], ["Si", 0.8051, 0.9837, 0.9525], ["O", 0.0317, 0.9201, 0.832], ["Ba", 0.0622, 0.0942, 0.7577], ["Si", 0.726, 0.9464, 0.7637], ["Si", 0.9999, 0.2385, 0.6026], ["Si", 0.2267, 0.6861, 0.8043], ["Ba", 0.457, 0.2054, 0.8914], ["N", 0.3183, 0.9011, 0.7247], ["O", 0.2446, 0.7757, 0.8704], ["O", 0.8625, 0.1643, 0.5837], ["Si", 0.3274, 0.9821, 0.5959], ["O", 0.2041, 0.8559, 0.9637], ["O", 0.4784, 0.9627, 0.8449], ["N", 0.6243, 0.7248, 0.6993], ["N", 0.9367, 0.2755, 0.8732], ["Si", 0.0777, 0.5106, 0.6158], ["O", 0.3571, 0.6531, 0.5814], ["Ba", 0.1209, 0.1255, 0.6742], ["O", 0.335, 0.3016, 0.9207], ["O", 0.3727, 0.2264, 0.6491], ["Si", 0.3301, 0.8256, 0.8419], ["O", 0.0913, 0.9007, 0.7811], ["O", 0.6745, 0.2473, 0.8636], ["O", 0.9732, 0.3453, 0.623], ["O", 0.4747, 0.4689, 0.7484], ["O", 0.6544, 0.4059, 0.6803], ["O", 0.6656, 0.2906, 0.9673], ["O", 0.3452, 0.7173, 0.9634], ["O", 0.0773, 0.5385, 0.8055], ["Si", 0.6438, 0.1467, 0.953], ["Si", 0.7962, 0.8304, 0.7113], ["Ba", 0.6256, 0.01, 0.8894], ["O", 0.5505, 0.1438, 0.6635], ["Ba", 0.2725, 0.7437, 0.6623], ["N", 0.3604, 0.9774, 0.6274], ["O", 0.3406, 0.1301, 0.5853], ["O", 0.4382, 0.4806, 0.5891], ["O", 0.8684, 0.4673, 0.8919], ["N", 0.2656, 0.983, 0.6762], ["Ba", 0.5661, 0.418, 0.6244], ["Ba", 0.5054, 0.664, 0.9305], ["Ba", 0.1333, 0.0017, 0.9307], ["O", 0.6389, 0.1834, 0.9225], ["O", 0.4674, 0.1836, 0.7094], ["O", 0.669, 0.7996, 0.7803], ["O", 0.6861, 0.8363, 0.9664], ["N", 0.3428, 0.6912, 0.827], ["N", 0.504, 0.4743, 0.9611], ["Ba", 0.885, 0.6344, 0.6745], ["O", 0.9962, 0.129, 0.624], ["N", 0.8638, 0.8993, 0.6794], ["Si", 0.9264, 0.1328, 0.8593], ["O", 0.9769, 0.5034, 0.9614], ["Si", 0.3799, 0.0818, 0.6524], ["Si", 0.1232, 0.4674, 0.7042], ["Si", 0.3477, 0.8602, 0.9523], ["O", 0.6831, 0.6832, 0.6452], ["O", 0.0502, 0.5572, 0.6933], ["O", 0.0807, 0.178, 0.8429], ["O", 0.6241, 0.8866, 0.6565]]}, "structure_after_r2scan": {"lattice_angstrom": [[9.567, 5.524, 0.0], [-9.567, 5.524, 0.0], [0.0, 0.0, 51.167]], "sites_fractional": [["Ga", 0.008, 0.5036, 0.5494], ["Ga", 0.1661, 0.8358, 0.5482], ["Ga", 0.9748, 0.9839, 0.5494], ["Ga", 0.1594, 0.3265, 0.5485], ["Ga", 0.3357, 0.6684, 0.5465], ["Ga", 0.3275, 0.1569, 0.5503], ["Ga", 0.4896, 0.4973, 0.55], ["Ga", 0.6852, 0.8373, 0.5474], ["Ga", 0.4959, 0.9961, 0.5456], ["Ga", 0.6692, 0.3386, 0.5422], ["Ga", 0.8359, 0.691, 0.5554], ["Ga", 0.8383, 0.1704, 0.5478], ["N", 0.1713, 0.6718, 0.535], ["N", 0.3316, 0.9994, 0.5342], ["N", 0.1584, 0.1564, 0.5382], ["N", 0.3273, 0.4936, 0.5354], ["N", 0.5094, 0.8335, 0.5359], ["N", 0.4945, 0.3309, 0.5379], ["N", 0.659, 0.6543, 0.5368], ["N", 0.8327, 0.0102, 0.5325], ["N", 0.6671, 0.1681, 0.5366], ["N", 0.8374, 0.5065, 0.5379], ["N", 0.9991, 0.832, 0.5357], ["N", 1.0, 0.3364, 0.5352], ["Ga", 0.1672, 0.6679, 0.4975], ["Ga", 0.3316, 0.9994, 0.4971], ["Ga", 0.1642, 0.1639, 0.499], ["Ga", 0.3325, 0.4988, 0.4976], ["Ga", 0.5021, 0.8327, 0.4976], ["Ga", 0.497, 0.3332, 0.4978], ["Ga", 0.6665, 0.6641, 0.4986], ["Ga", 0.8339, 0.0013, 0.4961], ["Ga", 0.6677, 0.1656, 0.4972], ["Ga", 0.8371, 0.5048, 0.4986], ["Ga", 0.9992, 0.8326, 0.4982], ["Ga", 0.0003, 0.3342, 0.4976], ["N", 0.0, 0.5, 0.4851], ["N", 0.1667, 0.8333, 0.4851], ["N", 0.0, 0.0, 0.4851], ["N", 0.1667, 0.3333, 0.4851], ["N", 0.3333, 0.6667, 0.4851], ["N", 0.3333, 0.1667, 0.4851], ["N", 0.5, 0.5, 0.4851], ["N", 0.6667, 0.8333, 0.4851], ["N", 0.5, 0.0, 0.4851], ["N", 0.6667, 0.3333, 0.4851], ["N", 0.8333, 0.6667, 0.4851], ["N", 0.8333, 0.1667, 0.4851], ["Ga", 0.0, 0.5, 0.4468], ["Ga", 0.1667, 0.8333, 0.4468], ["Ga", 0.0, 0.0, 0.4468], ["Ga", 0.1667, 0.3333, 0.4468], ["Ga", 0.3333, 0.6667, 0.4468], ["Ga", 0.3333, 0.1667, 0.4468], ["Ga", 0.5, 0.5, 0.4468], ["Ga", 0.6667, 0.8333, 0.4468], ["Ga", 0.5, 0.0, 0.4468], ["Ga", 0.6667, 0.3333, 0.4468], ["Ga", 0.8333, 0.6667, 0.4468], ["Ga", 0.8333, 0.1667, 0.4468], ["N", 0.1667, 0.6667, 0.4343], ["N", 0.3333, 1.0, 0.4343], ["N", 0.1667, 0.1667, 0.4343], ["N", 0.3333, 0.5, 0.4343], ["N", 0.5, 0.8333, 0.4343], ["N", 0.5, 0.3333, 0.4343], ["N", 0.6667, 0.6667, 0.4343], ["N", 0.8333, 1.0, 0.4343], ["N", 0.6667, 0.1667, 0.4343], ["N", 0.8333, 0.5, 0.4343], ["N", 0.0, 0.8333, 0.4343], ["N", 1.0, 0.3333, 0.4343], ["Ga", 0.1667, 0.6667, 0.3961], ["Ga", 0.3333, 1.0, 0.3961], ["Ga", 0.1667, 0.1667, 0.3961], ["Ga", 0.3333, 0.5, 0.3961], ["Ga", 0.5, 0.8333, 0.3961], ["Ga", 0.5, 0.3333, 0.3961], ["Ga", 0.6667, 0.6667, 0.3961], ["Ga", 0.8333, 1.0, 0.3961], ["Ga", 0.6667, 0.1667, 0.3961], ["Ga", 0.8333, 0.5, 0.3961], ["Ga", 0.0, 0.8333, 0.3961], ["Ga", 1.0, 0.3333, 0.3961], ["N", 0.0, 0.5, 0.3836], ["N", 0.1667, 0.8333, 0.3836], ["N", 0.0, 0.0, 0.3836], ["N", 0.1667, 0.3333, 0.3836], ["N", 0.3333, 0.6667, 0.3836], ["N", 0.3333, 0.1667, 0.3836], ["N", 0.5, 0.5, 0.3836], ["N", 0.6667, 0.8333, 0.3836], ["N", 0.5, 0.0, 0.3836], ["N", 0.6667, 0.3333, 0.3836], ["N", 0.8333, 0.6667, 0.3836], ["N", 0.8333, 0.1667, 0.3836], ["Ga", 0.0, 0.5, 0.3453], ["Ga", 0.1667, 0.8333, 0.3453], ["Ga", 0.0, 0.0, 0.3453], ["Ga", 0.1667, 0.3333, 0.3453], ["Ga", 0.3333, 0.6667, 0.3453], ["Ga", 0.3333, 0.1667, 0.3453], ["Ga", 0.5, 0.5, 0.3453], ["Ga", 0.6667, 0.8333, 0.3453], ["Ga", 0.5, 0.0, 0.3453], ["Ga", 0.6667, 0.3333, 0.3453], ["Ga", 0.8333, 0.6667, 0.3453], ["Ga", 0.8333, 0.1667, 0.3453], ["N", 0.1667, 0.6667, 0.3328], ["N", 0.3333, 1.0, 0.3328], ["N", 0.1667, 0.1667, 0.3328], ["N", 0.3333, 0.5, 0.3328], ["N", 0.5, 0.8333, 0.3328], ["N", 0.5, 0.3333, 0.3328], ["N", 0.6667, 0.6667, 0.3328], ["N", 0.8333, 1.0, 0.3328], ["N", 0.6667, 0.1667, 0.3328], ["N", 0.8333, 0.5, 0.3328], ["N", 0.0, 0.8333, 0.3328], ["N", 1.0, 0.3333, 0.3328], ["H", 0.3333, 1.0, 0.3129], ["H", 0.1667, 0.1667, 0.3129], ["H", 0.3333, 0.5, 0.3129], ["H", 0.5, 0.8333, 0.3129], ["H", 0.6667, 0.6667, 0.3129], ["H", 0.6667, 0.1667, 0.3129], ["H", 0.8333, 0.5, 0.3129], ["H", 0.0, 0.8333, 0.3129], ["H", 1.0, 0.3333, 0.3129], ["Ga", 0.0005, 0.5018, 0.9965], ["Ga", 0.1732, 0.8358, 0.9994], ["Ga", 0.9973, 0.0061, 0.0003], ["Ga", 0.1747, 0.336, 0.9983], ["Ga", 0.3355, 0.672, 0.999], ["Ga", 0.3353, 0.1665, 0.0006], ["Ga", 0.5034, 0.4981, 0.997], ["Ga", 0.6674, 0.8358, 0.0018], ["Ga", 0.503, 0.0019, 0.0008], ["Ga", 0.6631, 0.3268, 0.0021], ["Ga", 0.8341, 0.6679, 0.0074], ["Ga", 0.8315, 0.1659, 0.999], ["N", 0.1654, 0.6663, 0.0118], ["N", 0.3346, 0.0012, 0.0132], ["N", 0.1669, 0.1673, 0.0125], ["N", 0.3381, 0.5055, 0.0112], ["N", 0.5006, 0.8338, 0.0133], ["N", 0.5004, 0.3334, 0.0133], ["N", 0.6655, 0.6658, 0.0128], ["N", 0.8334, 0.0023, 0.0139], ["N", 0.669, 0.165, 0.0144], ["N", 0.8333, 0.4993, 0.0124], ["N", 0.004, 0.8377, 0.0111], ["N", 0.0037, 0.3348, 0.0101], ["Ga", 0.1666, 0.666, 0.0499], ["Ga", 0.3342, 0.0009, 0.0508], ["Ga", 0.1671, 0.1678, 0.0505], ["Ga", 0.3339, 0.501, 0.0496], ["Ga", 0.4993, 0.8333, 0.0509], ["Ga", 0.4996, 0.3336, 0.0508], ["Ga", 0.6635, 0.6657, 0.0513], ["Ga", 0.8333, 0.0012, 0.0512], ["Ga", 0.667, 0.1654, 0.0514], ["Ga", 0.8338, 0.4976, 0.0512], ["Ga", 0.0033, 0.8366, 0.051], ["Ga", 0.0008, 0.3333, 0.0492], ["N", 0.0, 0.5, 0.0633], ["N", 0.1667, 0.8333, 0.0633], ["N", 0.0, 0.0, 0.0633], ["N", 0.1667, 0.3333, 0.0633], ["N", 0.3333, 0.6667, 0.0633], ["N", 0.3333, 0.1667, 0.0633], ["N", 0.5, 0.5, 0.0633], ["N", 0.6667, 0.8333, 0.0633], ["N", 0.5, 0.0, 0.0633], ["N", 0.6667, 0.3333, 0.0633], ["N", 0.8333, 0.6667, 0.0633], ["N", 0.8333, 0.1667, 0.0633], ["Ga", 0.0, 0.5, 0.1015], ["Ga", 0.1667, 0.8333, 0.1015], ["Ga", 0.0, 0.0, 0.1015], ["Ga", 0.1667, 0.3333, 0.1015], ["Ga", 0.3333, 0.6667, 0.1015], ["Ga", 0.3333, 0.1667, 0.1015], ["Ga", 0.5, 0.5, 0.1015], ["Ga", 0.6667, 0.8333, 0.1015], ["Ga", 0.5, 0.0, 0.1015], ["Ga", 0.6667, 0.3333, 0.1015], ["Ga", 0.8333, 0.6667, 0.1015], ["Ga", 0.8333, 0.1667, 0.1015], ["N", 0.1667, 0.6667, 0.114], ["N", 0.3333, 1.0, 0.114], ["N", 0.1667, 0.1667, 0.114], ["N", 0.3333, 0.5, 0.114], ["N", 0.5, 0.8333, 0.114], ["N", 0.5, 0.3333, 0.114], ["N", 0.6667, 0.6667, 0.114], ["N", 0.8333, 1.0, 0.114], ["N", 0.6667, 0.1667, 0.114], ["N", 0.8333, 0.5, 0.114], ["N", 0.0, 0.8333, 0.114], ["N", 1.0, 0.3333, 0.114], ["Ga", 0.1667, 0.6667, 0.1523], ["Ga", 0.3333, 1.0, 0.1523], ["Ga", 0.1667, 0.1667, 0.1523], ["Ga", 0.3333, 0.5, 0.1523], ["Ga", 0.5, 0.8333, 0.1523], ["Ga", 0.5, 0.3333, 0.1523], ["Ga", 0.6667, 0.6667, 0.1523], ["Ga", 0.8333, 1.0, 0.1523], ["Ga", 0.6667, 0.1667, 0.1523], ["Ga", 0.8333, 0.5, 0.1523], ["Ga", 0.0, 0.8333, 0.1523], ["Ga", 1.0, 0.3333, 0.1523], ["N", 0.0, 0.5, 0.1648], ["N", 0.1667, 0.8333, 0.1648], ["N", 0.0, 0.0, 0.1648], ["N", 0.1667, 0.3333, 0.1648], ["N", 0.3333, 0.6667, 0.1648], ["N", 0.3333, 0.1667, 0.1648], ["N", 0.5, 0.5, 0.1648], ["N", 0.6667, 0.8333, 0.1648], ["N", 0.5, 0.0, 0.1648], ["N", 0.6667, 0.3333, 0.1648], ["N", 0.8333, 0.6667, 0.1648], ["N", 0.8333, 0.1667, 0.1648], ["Ga", 0.0, 0.5, 0.203], ["Ga", 0.1667, 0.8333, 0.203], ["Ga", 0.0, 0.0, 0.203], ["Ga", 0.1667, 0.3333, 0.203], ["Ga", 0.3333, 0.6667, 0.203], ["Ga", 0.3333, 0.1667, 0.203], ["Ga", 0.5, 0.5, 0.203], ["Ga", 0.6667, 0.8333, 0.203], ["Ga", 0.5, 0.0, 0.203], ["Ga", 0.6667, 0.3333, 0.203], ["Ga", 0.8333, 0.6667, 0.203], ["Ga", 0.8333, 0.1667, 0.203], ["N", 0.1667, 0.6667, 0.2155], ["N", 0.3333, 1.0, 0.2155], ["N", 0.1667, 0.1667, 0.2155], ["N", 0.3333, 0.5, 0.2155], ["N", 0.5, 0.8333, 0.2155], ["N", 0.5, 0.3333, 0.2155], ["N", 0.6667, 0.6667, 0.2155], ["N", 0.8333, 1.0, 0.2155], ["N", 0.6667, 0.1667, 0.2155], ["N", 0.8333, 0.5, 0.2155], ["N", 0.0, 0.8333, 0.2155], ["N", 1.0, 0.3333, 0.2155], ["H", 0.3333, 1.0, 0.2355], ["H", 0.1667, 0.1667, 0.2355], ["H", 0.3333, 0.5, 0.2355], ["H", 0.5, 0.8333, 0.2355], ["H", 0.6667, 0.6667, 0.2355], ["H", 0.6667, 0.1667, 0.2355], ["H", 0.8333, 0.5, 0.2355], ["H", 0.0, 0.8333, 0.2355], ["H", 1.0, 0.3333, 0.2355], ["N", 0.0567, 0.5418, 0.5846], ["O", 0.2292, 0.0952, 0.7198], ["Si", 0.0948, 0.0404, 0.8565], ["N", 0.2682, 0.5786, 0.9011], ["O", 0.3271, 0.1808, 0.9649], ["O", 0.6148, 0.9925, 0.7599], ["Ba", 0.4656, 0.4368, 0.7023], ["O", 0.902, 0.781, 0.9092], ["O", 0.6892, 0.7719, 0.8813], ["O", 0.9651, 0.0119, 0.9646], ["Ba", 0.878, 0.287, 0.747], ["N", 0.5007, 0.0066, 0.9637], ["Ba", 0.7373, 0.6047, 0.7655], ["O", 0.8609, 0.0909, 0.7803], ["O", 0.8004, 0.0572, 0.8426], ["Ba", 0.7012, 0.1729, 0.8145], ["Ba", 0.5771, 0.8701, 0.6083], ["O", 0.4609, 0.9688, 0.5804], ["Ba", 0.0452, 0.37, 0.9295], ["Si", 0.8579, 0.3619, 0.8702], ["Si", 0.2855, 0.7325, 0.8994], ["Si", 0.0465, 0.6807, 0.5971], ["O", 0.2233, 0.0484, 0.8715], ["O", 0.8885, 0.653, 0.5893], ["Si", 0.8319, 0.8714, 0.898], ["N", 0.8182, 0.8558, 0.5746], ["O", 0.0674, 0.3061, 0.6947], ["N", 0.1581, 0.3414, 0.5856], ["Si", 0.7015, 0.7904, 0.6691], ["Ba", 0.4192, 0.6439, 0.7467], ["O", 0.9548, 0.6778, 0.8146], ["Si", 0.3236, 0.0313, 0.7078], ["N", 0.1686, 0.8466, 0.5862], ["N", 0.8292, 0.4178, 0.7887], ["O", 0.1332, 0.4694, 0.7375], ["N", 0.7956, 0.1311, 0.962], ["Si", 0.3558, 0.3308, 0.9518], ["O", 0.215, 0.3415, 0.9624], ["Ba", 0.6563, 0.8033, 0.8304], ["Ba", 0.5792, 0.9466, 0.7077], ["N", 0.802, 0.9633, 0.9206], ["O", 0.7419, 0.2286, 0.7028], ["N", 0.349, 0.871, 0.9186], ["Ba", 0.854, 0.1704, 0.6632], ["O", 0.2459, 0.5298, 0.6228], ["Si", 0.3029, 0.4962, 0.5945], ["O", 0.2987, 0.7438, 0.7751], ["N", 0.2342, 0.8405, 0.8193], ["N", 0.9534, 0.9998, 0.8761], ["Ba", 0.2025, 0.4702, 0.8543], ["Ba", 0.4003, 0.015, 0.7681], ["O", 0.9256, 0.4631, 0.8425], ["Ba", 0.0983, 0.7007, 0.74], ["Si", 0.9428, 0.5173, 0.8108], ["Si", 0.6223, 0.2504, 0.6892], ["Si", 0.0873, 0.8421, 0.8102], ["O", 0.3074, 0.5581, 0.6973], ["Ba", 0.7854, 0.5071, 0.9375], ["N", 0.8132, 0.9515, 0.7345], ["Ba", 0.9807, 0.7058, 0.8693], ["O", 0.8909, 0.7523, 0.7234], ["N", 0.0593, 0.6391, 0.6298], ["Ba", 0.9394, 0.8763, 0.6183], ["Si", 0.8128, 0.988, 0.9527], ["O", 0.0488, 0.9305, 0.8313], ["Ba", 0.0702, 0.0807, 0.7558], ["Si", 0.7412, 0.9545, 0.7642], ["Si", 0.0044, 0.239, 0.6027], ["Si", 0.2584, 0.7069, 0.8049], ["Ba", 0.4646, 0.1987, 0.8906], ["N", 0.331, 0.9062, 0.7255], ["O", 0.25, 0.7741, 0.8702], ["O", 0.8668, 0.1668, 0.5837], ["Si", 0.3352, 0.9822, 0.5961], ["O", 0.2095, 0.8595, 0.9635], ["O", 0.4829, 0.9903, 0.8493], ["N", 0.6421, 0.721, 0.7001], ["N", 0.9473, 0.2745, 0.8755], ["Si", 0.0837, 0.5108, 0.6161], ["O", 0.362, 0.6524, 0.5815], ["Ba", 0.1426, 0.1299, 0.6729], ["O", 0.3411, 0.2985, 0.9205], ["O", 0.3917, 0.2268, 0.6479], ["Si", 0.3477, 0.845, 0.8432], ["O", 0.0982, 0.8915, 0.7806], ["O", 0.694, 0.2652, 0.8638], ["O", 0.9789, 0.3453, 0.6233], ["O", 0.5038, 0.4774, 0.7503], ["O", 0.6706, 0.4079, 0.6803], ["O", 0.671, 0.2933, 0.9674], ["O", 0.3492, 0.7202, 0.9634], ["O", 0.1097, 0.5569, 0.8071], ["Si", 0.6514, 0.1507, 0.9531], ["Si", 0.8121, 0.8359, 0.7115], ["Ba", 0.6429, 0.0185, 0.8896], ["O", 0.5699, 0.1457, 0.6632], ["Ba", 0.2839, 0.742, 0.6632], ["N", 0.3795, 0.9774, 0.627], ["O", 0.3484, 0.1299, 0.5853], ["O", 0.4436, 0.48, 0.5889], ["O", 0.8926, 0.4758, 0.8933], ["N", 0.2861, 0.9861, 0.676], ["Ba", 0.5836, 0.4255, 0.6242], ["Ba", 0.5129, 0.668, 0.9303], ["Ba", 0.1393, 0.0061, 0.9304], ["O", 0.6514, 0.1901, 0.9225], ["O", 0.4874, 0.1846, 0.7091], ["O", 0.6804, 0.8063, 0.7804], ["O", 0.6901, 0.8414, 0.9663], ["N", 0.3756, 0.72, 0.8282], ["N", 0.507, 0.4765, 0.9608], ["Ba", 0.9005, 0.6388, 0.6758], ["O", 0.0006, 0.1276, 0.6236], ["N", 0.8755, 0.9057, 0.6795], ["Si", 0.9386, 0.1352, 0.8605], ["O", 0.981, 0.5077, 0.9616], ["Si", 0.3998, 0.0833, 0.652], ["Si", 0.1422, 0.4676, 0.7052], ["Si", 0.3531, 0.8637, 0.9522], ["O", 0.6978, 0.6843, 0.6457], ["O", 0.0654, 0.5551, 0.6948], ["O", 0.0963, 0.1843, 0.8453], ["O", 0.6277, 0.8791, 0.6577]]}, "definitions": "The barrier for holes is the channel's valence edge less the insulator's, and that for electrons is the insulator's conduction edge less the channel's. By our own rule, the glass's valence edge passes over one filled level for every 20 anions, which in oxides usually puts it 0.2 to 0.7 eV under the highest, and with nitrogen can put it further. Its conduction edge passes over up to as many empty levels that are spread over fewer than ten atoms.", "run_times": ["r²SCAN and HSE06 on the channel's crystal (4 atoms): 11 s on 16 vCPUs (Intel Xeon).", "melt, quench and vibrations of the glass with PET-MAD, 6 runs (106 atoms): 1,385 to 3,229 s each on 4 vCPUs (AMD EPYC).", "r²SCAN relaxation of the glass in the DFT code, 6 runs (106 atoms): 130 to 795 s each on 16 vCPUs (AMD EPYC, Intel Xeon).", "levels of the glass in the DFT code, once with HSE06 and twice with dielectric-dependent PBE0, 6 runs (106 atoms): 310 to 384 s each on 16 vCPUs (Intel Xeon).", "melt and quench of the insulator on the channel with PET-MAD, 10 runs (291 atoms): 984 to 1,784 s each on 16 vCPUs (AMD EPYC, Intel Xeon).", "r²SCAN relaxation of the stack in the DFT code, 10 runs (381 atoms): 373 to 1,045 s each on 16 vCPUs (AMD EPYC, Intel Xeon)."]}